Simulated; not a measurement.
{"formula": "La4GeS3", "space_group": "R-3m", "property": "optical response and colour of a metal", "method": {"name": "r²SCAN+rVV10", "program": "dft", "known_error": "In our tests on 21 metals, its reflectance near 633 nm missed the measured one by 4 percentage points in the median, but by 19 to 28 in copper, TiN and AuAl₂, and in an earlier test by 38 in VN."}, "notes": ["The spectrum is that of independent particles, without local fields or spin–orbit coupling. The free electrons' damping isn't calculated, but taken as 0.1 eV. The transitions between bands are smeared by 0.1 eV, and their lifetimes, which would smooth peaks and dips, are left out.", "A reflectance is a flat surface's at normal incidence, and the colour is that of its mirror reflection in daylight. They and ε are means over polarisations. The film is free-standing and has that mean ε, and the sunlight is AM1.5G. The sphere is far smaller than the wavelength, and a value for a range is a mean over photon energy. The dip is the lowest clear local minimum from 390 to 750 nm, and its place is only rough.", "r²SCAN+rVV10 misplaces the f levels of La, so the transitions from or to them are unreliable.", "The lowest plasmon is taken as the first energy at which ε₁ rises through zero with an ε₂ under 2, or under 5 if that zero is sharp. The strongest peak of energy loss can lie far higher. Over 8 eV ε₁ often grazes zero, so the plasmon can be many eV wide, and another zero could have counted. Its energy hasn't been tested against measurement."], "values": {"unscreened_plasma_energy_of_free_electrons_eV": 3.02, "least_unscreened_plasma_energy_over_polarisations_eV": 2.38, "polarisation_of_plasmon_and_onset": "across c", "lowest_plasmon_eV": 11.75, "interband_onset_eV": null, "reflectance_percent": {"450 nm": 28, "550 nm": 28, "633 nm": 24, "650 nm": 23}, "permittivity_at_633_nm": {"ε1": 2.9, "ε2": 5.1}, "dip_in_reflectance": {"wavelength_nm": 660, "reflectance_percent": 23}, "interband_ε2": {"0.5 eV": 30, "0.75 eV": 33, "1 eV": 13, "1.25 eV": 8.7, "1.5 eV": 5.3, "2 eV": 5.2, "3 eV": 5.4, "5 eV": 5.1}, "colour_CIELAB": {"L*": 59, "a*": -5, "b*": 0, "C*": 5}, "sunlight_absorbed_by_an_opaque_piece_percent": 57, "daylight_through_a_10_nm_film_percent": 55, "width_of_hyperbolic_range_eV": 0.07, "absorption_of_a_small_sphere_in_water_um2_per_um3": {"400 to 700 nm": 20, "700 to 1350 nm": 17}, "mean_interband_ε2_from_800_to_2500_nm": 18}, "structure": {"cell": {"a": 4.246, "c": 41.129}, "sites": [["La", "6c", 0, 0, 0.1271], ["La", "6c", 0, 0, 0.3757], ["Ge", "3a", 0, 0, 0], ["S", "3b", 0, 0, 0.5], ["S", "6c", 0, 0, 0.247]], "relaxed_in": "r²SCAN+rVV10", "starting_structure": "a guess, made by putting other elements into another crystal's structure, and relaxing or resizing it with learned potentials"}, "ground_state": {"method": "r²SCAN+rVV10", "program": "dft", "energy_above_hull_meV_per_atom": 54, "magnetic_order": "none"}, "notes_on_the_results": {"notes": ["The free electrons' plasma energy is 3.02 eV (3.3 across c and 2.4 along c). The plasmon is given for light polarised across c, where the crystal conducts best. That polarisation's ε₁ first rises through zero at 1.66 eV, but with an ε₂ of 4.9 that is too damped to count as a plasmon. With such a loss a zero counts only if its width is under a fifth of its energy, and this one's width is 1.04 eV. The lowest zero that is sharp, or has little loss, is the plasmon at 11.75 eV.", "Up to 8 eV, the mean ε₂ of the transitions between bands has local peaks of 6.5 at 2.4 eV and 8.1 at 5.6 eV. For light polarised across c, the ε₂ of the transitions between bands is already over 1 at 0.3 eV, the lowest energy that is looked at, so no onset is given. A clear window, in which it stays under 1 just above the plasmon, is looked for only where the plasmon lies under 5 eV.", "At 633 nm, depending on the polarisation, it reflects 22% across c and 28% along c, a contrast of 6 points.", "Between 0.5 and 5 eV, a small sphere of it in water absorbs with its most prominent peak at 1.55 eV, where its cross-section for each volume is 28 μm² per μm³ and ε is −3.2 + 5.6i for the polarisation that absorbs most. The sphere's plasmon needs ε₁ near −3.5 and a small ε₂.", "From 0.41 eV to 0.48 eV the crystal is hyperbolic: ε₁ is negative for one polarisation and positive for another, and in both larger in size than ε₂. The loss matters least at 0.44 eV, where ε is −66 + 42i across c and 34 + 30i along c. Its lower end is set by the positive ε₁, and just beyond it ε is 24 + 25i along c. Its upper end is set by the positive ε₁, and just beyond it ε is 40 + 42i along c.", "The remaining notes are on the crystal's structure and ground state.", "The crystal lies 54 meV per atom above another structure of this formula, one built by analogy with a form of Ce₄GeS₃, in space group I4/mmm."]}, "run_times": {"this_property": ["r²SCAN+rVV10 single point with independent-particle optics (8 atoms, 338 k-points, 169-point k-mesh for the optics, 146 bands, k·p interpolation between the k-points): 76 s on 4 vCPUs (AMD EPYC)."]}}